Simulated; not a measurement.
{"formula": "YTiSb", "space_group": "I4/mmm", "property": "magnetic ground state among collinear orders", "method": {"name": "r²SCAN", "program": "dft", "known_error": "On metals with no moment on V to Ni or in an f shell in our tests, it told rightly whether a magnet has a net moment or is an antiferromagnet in 4 of 7, gave moments to 7 of 18 that have no magnetic order, and made weak magnets' moments several times too large. Its competing phases and elements may have used any of our builds. Put on one zero, their energies agreed within 0.13 meV per atom in nine of ten, but about one magnetic run in fifty ended in another state."}, "notes": ["The moments are spins alone, and a site's is that within a sphere whose radius is about 0.4 of its atom's shortest bond.", "The values with spin–orbit coupling rest on a further run, with no atom moved and the spins started along c. All the others leave it out.", "r²SCAN can give a metal moments that are too large, or that the real one lacks, and can choose the wrong order."], "caution": "Some of these results are doubtful; see the notes after them.", "structure": {"cell": {"a": 4.255, "c": 15.815}, "sites": [["Y", "4e", 0, 0, 0.1713], ["Ti", "4c", 0, 0.5, 0], ["Sb", "4e", 0, 0, 0.3721]], "relaxed_in": "r²SCAN", "starting_structure": "a calculated one from the Alexandria database"}, "values": {"magnetic_order": "antiferromagnetic", "kind_of_order_is_decided_in_this_method": true, "net_moment_μB_per_formula_unit": 0.0, "site_moments_μB": {"Ti": [1.31, -1.31]}, "with_spin_orbit": {"sizes_of_spin_moments_μB": {"Ti": 1.3}}, "without_it_on_the_same_k_points": {"sizes_of_spin_moments_μB": {"Ti": 1.3}}, "list_of_orders": [{"order": "the ground state's order (spins opposed in half of the Ti–Ti pairs at 3.00 Å, all of the bridged Ti–Ti pairs at 4.24 Å and all of the Ti–Ti pairs at 7.90 Å)", "energy_meV_per_magnetic_atom": -37}, {"order": "spins opposed in half of the Ti–Ti pairs at 3.00 Å, all of the bridged Ti–Ti pairs at 4.24 Å and half of the Ti–Ti pairs at 7.90 Å", "energy_meV_per_magnetic_atom": -33}, {"order": "spins opposed in half of the Ti–Ti pairs at 3.00 Å, all of the bridged Ti–Ti pairs at 4.24 Å and none of the Ti–Ti pairs at 7.90 Å", "energy_meV_per_magnetic_atom": -27}, {"order": "parallel spins", "energy_meV_per_magnetic_atom": 0}, {"order": "spins opposed in all of the Ti–Ti pairs at 3.00 Å, none of the bridged Ti–Ti pairs at 4.24 Å and none of the Ti–Ti pairs at 7.90 Å (0.9 μB on Ti)", "energy_meV_per_magnetic_atom": 85}]}, "ground_state": {"method": "r²SCAN", "program": "dft", "energy_above_hull_meV_per_atom": 54}, "notes_on_the_results": {"notes": ["By their coarse meshes of k-points, the list's energies can be several meV off.", "Spins are opposed in half of the Ti–Ti pairs at 3.01 Å and in all at 4.25 Å.", "This is the lowest state found from ten collinear starts. The list's distances and energies, per Ti, are from rougher runs with fewer k-points, on the structure relaxed from parallel spins. With the two compared states relaxed and with the full k-points, this state lies 41 meV per Ti below parallel spins. The list leaves out further states, from −12.0 up."]}}